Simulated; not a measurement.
{"title": "A matched pair for the selective deposition of Mo: MoCl₅, with hexyne as the inhibitor, on Mo(110) and on hydroxylated Si₃N₄", "precursor": "MoCl₅ [molybdenum pentachloride]", "inhibitor": "hexyne [3-hexyne]", "co-reactant": "H₂ [hydrogen]", "series": ["Selective deposition: MoCl₅ [molybdenum pentachloride], after each inhibitor, on two surfaces. The first is bare Mo(110), and the second is β-Si₃N₄(0001) with 6.0 OH and 6.0 NH per nm²", "Selective deposition: MoCl₅ [molybdenum pentachloride], after hexyne [3-hexyne], on two surfaces. The first is bare Mo(110), and the second is each member in turn"], "method": "Plane-wave PAW DFT, on periodic slabs. Learned potentials quenched any glass and proposed the poses and paths, and r²SCAN+rVV10 refined the lowest, so it gives the structures, bond lengths and charges. The other functionals' energies are single points on those structures, with hybrids only where the slab has a gap. A lower pose or path may exist, and only a few sorts of first reaction were searched. On a layer those were up to three sorts at what is left of the surface, and one attack on the inhibitor.", "known_errors": "Such calculations failed our test of whether they predict a measured selectivity. A kinetic rule, which we fixed beforehand, turned their energies into a call of growth on one surface, on the other, or with no selectivity. It was right for 22 of 50 published cases (44%), where always saying “no selectivity” is right for 25. Of the 25 selective cases it got 6 and had 3 backwards, and it called 9 of the other 25 selective. Where all the functionals agreed it was right for 19 of 38. On 24 further cases it got 11, as does that same guess. This tests the slabs, the energies and that rule together, and says nothing of any one energy's accuracy. The simpler comparisons of rates that are given here weren't tested themselves, and neither they nor the methods' agreement should be read as a forecast of whether or where a film grows. Each surface is one small, ideal patch, which is taken to stay as it is. A rate is that of the most reactive site that was found, however scarce, so a face with few such sites can seem as reactive as one with many. Steps, grain boundaries, dirt, later reactions, the precursor's decomposition in the gas and the growth of nuclei are left out, so a ratio of first steps' rates isn't a film's selectivity. This method's transition states missed our check against measurements: r²SCAN+rVV10 put 18 of 19, mostly of small molecules on silicon and metals, lower against the gas than experiments do, and was off by 0.38 eV on average (76% of their mean size, or 3.7 decades in a rate at 250 °C), and rev-vdW-DF2 by 0.30 eV (59%). A second check judged r²SCAN+rVV10's mean errors by pass marks that we fixed beforehand. Its measurements are mostly of small molecules, and its desorptions mostly of weakly bound ones, near 200 K. The 55 free-energy barriers to desorption from metals were 22% off, mostly too high, which passes, but is no better than guessing one value for all (rev-vdW-DF2 was 30% off, mostly too low, and misses). Without Au and Ag r²SCAN+rVV10's error is 32%, which would miss. The 31 on bare oxides and graphite were 18% off, which passes (rev-vdW-DF2 was 29% off, and misses). The 20 prefactors of desorption were 1.5 decades off, mostly too high, which only just passes, but is no better than guessing one value for all. The 16 free-energy barriers to a first reaction on metals were 26% off, mostly too low, which misses (rev-vdW-DF2 was 26% off, mostly too low, and misses). The 14 free-energy barriers to a layer's decomposition on metals were 51% off, mostly too high, which misses, and is no better than guessing one value for all (rev-vdW-DF2 was 50% off, and misses). The worst was four times too high, in a perfect layer that left its fragments no free site, and 3 more layers gave no value. The 10 chances that a precursor reacts at a collision were 4.2 decades off, too high in 8, which misses, and is no better than guessing one value for all (rev-vdW-DF2 was 4.0 decades off, too high in 8, and misses). About half of those references are our estimates from the dose that saturates a face, whereas the calculation is for its best site. The 12 chances that H₂ or CH₄ reacts at a collision with a metal were 1.6 decades off, too high in 12, which passes (rev-vdW-DF2 was 1.0 decades off, too high in 10, and passes). The 43 full layers' densities were 27% off, which misses. On metals the outcome was right for 42 of 43 molecules that react on heating, and 18 of 27 that leave whole, which misses. Another 5 of its slowest cases hadn't ended. No rate was checked for a precursor of Mo, Ru or Hf, on a native oxide, or for any precursor on a layer. The hydroxylated Si₃N₄ slab isn't in its lowest form. The values here count from the slab as it was prepared, unless they say otherwise.", "definitions": "Energies are electronic ones, in eV, with no zero-point term. A binding energy, a top and a reaction energy count from the surface and the molecule apart, and are negative where they lie lower. A reaction's top is its highest saddle, or what stands in for one, and its products may lie higher still. Its barrier is that top above the whole molecule's bound state, as it's given. No barrier was searched between that state and the gas or a path's start, so the desorption barrier is taken as the binding's size. A reaction's values are those of the site where its path was followed, and its product may lie lower at another. A table of the fastest reaction's rates takes each method's own fastest at each temperature. But on a layer each reaction's way in from the gas was followed too, and gives the top where it's the harder step. A layer's loss counts from the intact layer, with any co-reactant apart. It's that of one of the better-held molecules, so a weaker one may go sooner, and the last ones later. A method that has no value for it is given r²SCAN+rVV10's in the fates. Those and the uptakes are a freshly dosed layer's, before any co-reactant. A star marks what is bound to the surface, and ·H a molecule or ligand that has taken up a hydrogen.", "rates": {"about": "Rates are by transition-state theory, from each named method's energies on r²SCAN+rVV10's structures, with a value for each temperature. The spread is the range of the methods' logarithms. rev-vdW-DF2 and optB88-vdW are close kin, so their agreement shows little. Gases are ideal, with their translation, rigid rotation, symmetry number and spin. Calculated vibrations are r²SCAN+rVV10's harmonic ones, of the whole molecule and of the surface's light atoms that it engages. A small imaginary one counts as real, and any under 50 cm⁻¹ is raised to that. Vibrations from the clean face are r²SCAN+rVV10's harmonic ones for the same sort of state without the inhibitor, so they leave out any entropy that crowding takes. Estimated vibrations come from a rule of ours, which turns a gas's rigid motions into soft vibrations and is fitted to calculated ones, so their prefactors are only typical ones. On 919 calculated states, most of them outside that fit, it misses the free energy's thermal part by 12% on average (about 13-fold in a rate at 280 °C), and by far more with bulky ligands, so it's shifted to match a like calculated state where there is one. Every site is taken to cover 0.2 nm², to match the calculated one, to ignore its neighbours and to trap each molecule that strikes it while it's empty. Desorption follows from that by detailed balance. “At once” marks a constant over kT/h, about 10¹³ s⁻¹, where this theory fails and no spread is given. A reaction's rate is how fast an unreacted site is converted for good, if that were its only reaction. A product can fall back until its by-product leaves, or until a further step uses it up, which is assumed to take a second. Only the time that a site spends unreacted is counted, so a rate can exceed that step's. A reaction with no barrier, whose product lies below the bound molecule, is taken straight from the gas, with no wait as that molecule, so its rate is an upper limit. A layer's group that leaves as a molecule counts as lost only once it's in the gas. An H atom that splits off an arriving molecule on a metal is assumed not to return. The rate includes the wait for a molecule, so it can't exceed the collisions, and methods that all reach that limit may still differ on the barrier. Tunnelling, other conformers and a weakly bound molecule's free gliding are left out, so the spread isn't the whole error. These are single steps on an ideal face, and not rates of growth.", "celsius": [250, 400, 550], "pressures_Pa": {"precursor": 10, "inhibitor": 100, "co-reactant": 100}}, "surfaces": {"Mo(110)": {"is": "bare Mo(110)", "work_function_eV": {"r²SCAN+rVV10": 4.74}}, "hydroxylated Si₃N₄": {"is": "β-Si₃N₄(0001) with 6.0 OH and 6.0 NH per nm²", "note": "The crystal's own narrow channels run straight through the slab, to its held back. Its lowest empty level lies at its back.", "slab's_band_edges_from_the_vacuum_eV": {"r²SCAN+rVV10": {"highest_filled": -6.61, "lowest_empty": -1.92}, "HSE06-D3(BJ)": {"highest_filled": -7.25, "lowest_empty": -2.17}}}}, "precursor_on_the_clean_surfaces": {"Mo(110)": {"doubts": ["Some of these results are doubtful; see the notes after them."], "whole_molecule": {"held_by": "4 bonds between its Mo and the face's Mo and 8 bonds between its Cl and the face's Mo", "shortest_distances_Å": {"its Mo to the face's Mo": 2.58, "its Cl to the face's Mo": 2.41}, "its_most_stretched_bond": "Mo–Cl, by 16%", "bader_charge_of_the_bound_molecule_e": -1.8, "binding_energy_eV": {"r²SCAN+rVV10": -6.78, "rev-vdW-DF2": -6.31, "optB88-vdW": -6.23, "spread": "0.55 eV (8%)"}, "vibrations": "calculated", "desorption": {"log10_prefactor_per_second_at_400_C": 17.4, "log10_rate_constant_per_second": {"r²SCAN+rVV10": [-46.6, -32.3, -23.3], "rev-vdW-DF2": [-42.0, -28.8, -20.4], "optB88-vdW": [-41.3, -28.2, -19.9], "spread": [5.3, 4.1, 3.4]}}}, "fastest_reaction_by_r²SCAN+rVV10_at_400_C": {"equation": "MoCl₅ → MoCl₄* + Cl*", "doubts": ["Some of these results are doubtful; see the notes after them."], "sort": "scission of its Mo–Cl bond", "bader_charge_of_the_gas's_atoms_at_its_end_e": -2.19, "reaction_energy_eV": {"r²SCAN+rVV10": -7.56, "rev-vdW-DF2": -6.98, "optB88-vdW": -6.85, "spread": "0.71 eV (9%)"}, "vibrations": "calculated", "notes_on_the_results": {"doubts": ["No barrier was found on the path to its product, so its rate is an upper limit."]}}, "notes_on_the_results": {"doubts": ["The search for poses also met a reacted state (MoCl₅ → MoCl₃* + Cl* + Cl*) at about -7.7 eV in r²SCAN+rVV10, below the bound molecule and every product on the surface that is given. No path to it is given, so the molecule may be held more firmly than these values and rates suggest."]}}, "hydroxylated Si₃N₄": {"cell": "1.50 nm², 150 atoms before the gas, 1×1 k-points and 540 eV", "doubts": ["Some of these results are doubtful; see the notes after them."], "whole_molecule": {"held_by": "1 bond between its Mo and the face's O and 5 hydrogen bonds between its Cl and the face's H", "shortest_distances_Å": {"its Mo to the face's O": 1.87, "its Cl to the face's H": 2.06}, "its_most_stretched_bond": "Mo–Cl, by 9%", "bader_charge_of_the_bound_molecule_e": -0.36, "binding_energy_eV": {"r²SCAN+rVV10": -1.74, "rev-vdW-DF2": -1.49, "optB88-vdW": -1.75, "HSE06-D3(BJ)": -1.89, "spread": "0.40 eV (23%)"}, "vibrations": "calculated", "desorption": {"log10_prefactor_per_second_at_400_C": 18.0, "log10_rate_constant_per_second": {"r²SCAN+rVV10": [2.3, 5.9, 8.1], "rev-vdW-DF2": [4.8, 7.8, 9.6], "optB88-vdW": [2.3, 5.8, 8.0], "HSE06-D3(BJ)": [1.0, 4.8, 7.2], "spread": [3.8, 3.0, 2.4]}}}, "fastest_reaction_by_r²SCAN+rVV10_at_400_C": {"equation": "O–H* + MoCl₅ → O–MoCl₄* + HCl", "doubts": ["Its top is the highest structure on the lowest way through all that DFT's search calculated, and may be no true saddle.", "Some of these results are doubtful; see the notes after them."], "sort": "exchange of its Cl with the face's O–H", "lengths_at_its_top_Å": {"O–H, parting": 3.96, "H–Cl, forming": 1.48, "Mo–O, forming": 1.82}, "reaction_energy_with_the_by_product_in_the_gas_eV": {"r²SCAN+rVV10": -0.41, "rev-vdW-DF2": -0.28, "optB88-vdW": -0.49, "HSE06-D3(BJ)": -0.63, "spread": "0.35 eV (85%)"}, "desorption_barrier_of_the_by_product_eV": {"r²SCAN+rVV10": 0.38, "rev-vdW-DF2": 0.35, "optB88-vdW": 0.4, "HSE06-D3(BJ)": 0.4, "spread": "0.05 eV (13%)"}, "vibrations": "calculated", "log10_prefactor_per_second_at_400_C": 13.7, "notes_on_the_results": {"doubts": ["An approximate top stands in for its transition state, so its rate is rough."]}}, "notes_on_the_results": {"doubts": ["2 of the face's protons moved to, or well towards, another atom under the bound molecule. The binding includes that, and no barrier to it was searched for."]}}}, "inhibitor_on_the_clean_surfaces": {"Mo(110)": {"whole_molecule": {"held_by": "6 bonds between its C and the face's Mo", "shortest_distances_Å": {"its C to the face's Mo": 2.14}, "its_most_stretched_bond": "C–C, by 17%", "bader_charge_of_the_bound_molecule_e": -1.14, "binding_energy_eV": {"r²SCAN+rVV10": -4.51, "rev-vdW-DF2": -4.14, "optB88-vdW": -4.0, "spread": "0.51 eV (11%)"}, "vibrations": "calculated", "desorption": {"log10_prefactor_per_second_at_400_C": 18.6, "log10_rate_constant_per_second": {"r²SCAN+rVV10": [-24.5, -14.9, -8.8], "rev-vdW-DF2": [-20.9, -12.1, -6.5], "optB88-vdW": [-19.6, -11.0, -5.7], "spread": [4.9, 3.9, 3.1]}}}, "fastest_reaction_by_r²SCAN+rVV10_at_400_C": {"equation": "hexyne → C₆H₉* + H*, by C–H scission", "doubts": ["Some of these results are doubtful; see the notes after them."], "sort": "scission of one of its C–H bonds", "lengths_at_its_top_Å": {"C–H, parting": 1.64}, "bader_charge_of_the_gas's_atoms_at_its_end_e": -1.77, "reaction_energy_eV": {"r²SCAN+rVV10": -4.54, "rev-vdW-DF2": -4.16, "optB88-vdW": -4.0, "spread": "0.54 eV (12%)"}, "vibrations": "calculated", "log10_prefactor_per_second_at_400_C": 13.3, "notes_on_the_results": {"doubts": ["By r²SCAN+rVV10 at 400 °C its H could return within a second, so its rate holds only if that H is carried off.", "Its reaction energy is that of a lower form of the product, to which no way was calculated."]}}}, "hydroxylated Si₃N₄": {"cell": "1.50 nm², 150 atoms before the gas, 1×1 k-points and 540 eV", "whole_molecule": {"held_by": "no bond or hydrogen bond, going by distances", "shortest_distances_Å": {"its C to the face's H": 2.1}, "bader_charge_of_the_bound_molecule_e": 0.05, "binding_energy_eV": {"r²SCAN+rVV10": -0.65, "rev-vdW-DF2": -0.57, "optB88-vdW": -0.75, "HSE06-D3(BJ)": -0.67, "ωB97M-V": -0.69, "spread": "0.18 eV (28%)"}, "vibrations": "calculated", "desorption": {"log10_prefactor_per_second_at_400_C": 16.6, "log10_rate_constant_per_second": {"r²SCAN+rVV10": [11.7, 12.8, "at once"], "rev-vdW-DF2": [12.5, "at once", "at once"], "optB88-vdW": [10.7, 12.1, 12.9], "HSE06-D3(BJ)": [11.5, 12.7, "at once"], "ωB97M-V": [11.3, 12.5, 13.2], "spread": [1.8, null, null]}}}, "fastest_reaction_by_r²SCAN+rVV10_at_400_C": {"equation": "O–H* + hexyne → O–(hexyne·H)*", "doubts": ["Some of these results are doubtful; see the notes after them."], "sort": "addition of the face's O–H across its C≡C bond", "lengths_at_its_top_Å": {"O–H, parting": 1.65, "H–C, forming": 1.17, "C–O, forming": 2.39}, "bader_charge_of_the_gas's_atoms_at_its_end_e": 0.62, "reaction_energy_eV": {"r²SCAN+rVV10": -1.48, "rev-vdW-DF2": -1.39, "optB88-vdW": -1.52, "HSE06-D3(BJ)": -1.54, "ωB97M-V": -1.47, "spread": "0.15 eV (10%)"}, "vibrations": "calculated", "log10_prefactor_per_second_at_400_C": 12.6, "notes_on_the_results": {"doubts": ["Its reaction energy is that of a lower form of the product, to which no way was calculated."]}}, "other_reactions": [{"equation": "N–H* + hexyne → N–(hexyne·H)*", "doubts": ["Its top is the highest structure on the lowest way through all that DFT's search calculated, and may be no true saddle."], "r²SCAN+rVV10": {"reaction_energy_eV": -0.41}}]}}, "inhibitor_layers": {"Mo(110)": {"form": "a layer of C₆H₉ from hexyne, held by C–Mo bonds (hexyne → C₆H₉* + ½ H₂)", "molecules_in_the_cell": 5, "molecules_per_nm2": 3.3, "height_Å": 4.7, "bonds_to_the_face": {"C–Mo": {"for_each_molecule": 7.2, "mean_Å": 2.26}}, "share_of_the_face_hidden_from_above": 0.96, "widest_opening_from_above_Å": 0.9, "widest_opening_with_one_missing_Å": 2.6, "energy_of_adding_the_first_eV": {"r²SCAN+rVV10": -3.76, "rev-vdW-DF2": -3.53, "optB88-vdW": -3.39, "spread": "0.37 eV (10%)"}, "loss_by_H₂": {"equation": "C₆H₉* + H₂ → hexyne + H*", "doubts": ["Some of these results are doubtful; see the notes after them."], "note": "In r²SCAN+rVV10 its top is crossed far faster than this, and the rate is set by the escape of what leaves.", "reaction_energy_with_the_by_product_adsorbed_eV": {"r²SCAN+rVV10": -1.22, "rev-vdW-DF2": -1.0, "optB88-vdW": -1.0, "spread": "0.22 eV (18%)"}, "reaction_energy_with_the_by_product_in_the_gas_eV": {"r²SCAN+rVV10": 1.8, "rev-vdW-DF2": 1.67, "optB88-vdW": 1.59, "spread": "0.21 eV (12%)"}, "vibrations": "calculated", "log10_rate_per_molecule_per_second": {"r²SCAN+rVV10": [-10.0, -4.3, -1.7], "rev-vdW-DF2": [-7.2, -3.3, -0.9], "optB88-vdW": [-6.4, -2.7, -0.4], "spread": [3.6, 1.6, 1.3]}, "notes_on_the_results": {"doubts": ["One of its bonds parts where no saddle was located, so its saddle is that of another stage.", "Its saddle is very loose, or another motion's.", "The layer is crowded, in that its weakest molecule gains 1.1 eV less than a lone one in r²SCAN+rVV10. Any one molecule's loss can relieve that, so a fast loss may only thin the layer."]}}}, "hydroxylated Si₃N₄": {"no_layer": "No layer was built, since by r²SCAN+rVV10 the whole molecule leaves within a second even at 100 °C, and no reaction that was found would leave a lasting product within an hour at 1 kPa and up to 400 °C."}}, "precursor_on_a_full_layer": {"Mo(110)": {"cell": "1.54 nm², with 163 atoms in the slab and its layer, 2×2 k-points and a cutoff of 510 eV", "doubts": ["Some of these results are doubtful; see the notes after them."], "not_searched": ["No attack on the inhibitor was searched, since none of the usual sorts suits it and this precursor."], "whole_molecule": {"held_by": "the charge that it has traded with the surface, with no bond or hydrogen bond, going by distances", "shortest_distances_Å": {"its Cl to an inhibitor's H": 2.65}, "height_of_its_Mo_above_the_undisturbed_layer's_highest_heavy_atom_Å": 2.5, "bader_charge_of_the_bound_molecule_e": -0.77, "binding_energy_eV": {"r²SCAN+rVV10": -1.66, "rev-vdW-DF2": -1.29, "optB88-vdW": -1.53, "spread": "0.37 eV (22%)"}, "vibrations": "estimated", "desorption": {"log10_prefactor_per_second_at_400_C": 16.8, "log10_rate_constant_per_second": {"r²SCAN+rVV10": [2.2, 5.5, 7.5], "rev-vdW-DF2": [5.8, 8.3, 9.8], "optB88-vdW": [3.5, 6.5, 8.4], "spread": [3.6, 2.8, 2.3]}}}, "notes_on_the_results": {"doubts": ["The bound precursor is partly or wholly an ion, with no bond to the face or the layer. Such ions repel, so this binding holds only for about one to a cell, and doesn't show that they would fill the sites. No hybrid checked that transfer of charge, which semilocal functionals tend to overstate."]}}}, "precursor_on_a_layer_with_one_molecule_missing": {"Mo(110)": {"cell": "1.54 nm², with 148 atoms in the slab and its layer, 2×2 k-points and a cutoff of 510 eV", "not_searched": ["No further reaction was searched, since in the learned potential the precursor reacts freely with the face itself."], "whole_molecule": {"held_by": "bonding of its Mo to the face's Mo and bonding of its Cl to the face's Mo", "shortest_distances_Å": {"its Cl to the face's Mo": 2.41, "its Mo to the face's Mo": 2.6}, "height_of_its_Mo_above_the_undisturbed_layer's_highest_heavy_atom_Å": -1.6, "bader_charge_of_the_bound_molecule_e": -1.86, "binding_energy_eV": {"r²SCAN+rVV10": -5.07, "rev-vdW-DF2": -4.49, "optB88-vdW": -4.46, "spread": "0.61 eV (12%)"}, "vibrations": "estimated", "desorption": {"log10_prefactor_per_second_at_400_C": 18.1, "log10_rate_constant_per_second": {"r²SCAN+rVV10": [-29.5, -18.9, -12.2], "rev-vdW-DF2": [-23.9, -14.5, -8.6], "optB88-vdW": [-23.6, -14.3, -8.4], "spread": [5.9, 4.6, 3.8]}}}, "fastest_reaction_by_r²SCAN+rVV10_at_400_C": {"equation": "MoCl₅ → MoCl₄* + Cl*, where the product has changes beyond this equation (1 more Cl parted from the Mo)", "doubts": ["Some of these results are doubtful; see the notes after them."], "sort": "scission of its Mo–Cl bond", "lengths_at_its_top_Å": {"Mo–Cl, parting": 3.05}, "reaction_energy_eV": {"r²SCAN+rVV10": -5.47, "rev-vdW-DF2": -4.9, "optB88-vdW": -4.83, "spread": "0.64 eV (12%)"}, "vibrations": "from the clean face and estimated", "log10_prefactor_per_second_at_400_C": 13.2, "notes_on_the_results": {"doubts": ["By r²SCAN+rVV10 at 400 °C its product mostly falls back, so its rate rests on the assumed further step, and would be higher if that is quicker, as when its parts move apart on the metal or one of them desorbs.", "Its saddle wasn't followed down to the reactants and the products.", "Other bonds changed too, or an inhibitor was pushed up, and the energies include that."]}}, "other_reactions": [{"equation": "MoCl₅ → its products* (Mo–Cl parted)", "doubts": ["Some of these results are doubtful; see the notes after them."], "r²SCAN+rVV10": {"reaction_energy_eV": -3.79}, "notes_on_the_results": {"doubts": ["No barrier was found.", "At 400 °C its product mostly falls back.", "That nothing hinders its way from the gas is the learned potential's finding alone."]}}]}}, "comparison": {"about": "These are calculated steps on ideal slabs, and no forecast of whether or where a film grows, even where the methods agree. A rule that we built on such steps called 22 of 50 published cases of selective deposition rightly (44%), where always saying “no selectivity” gets 25. What follows comes from the same states as the rates above. The precursor's uptake is how often an empty site gains it for at least a second. Where the bound molecule stays that long, every collision is assumed to count, less any that a calculated saddle before that state turns back. Otherwise it's the collisions times the chance of its likeliest reaction that leaves its central atom there. It has a range where a product can fall back or carry that atom off, or where the whole molecule, if it ignored its neighbours, would fill most sites but leaves within a second, as the further step that uses that state up takes a second or no time. Where r²SCAN+rVV10 has a by-product leave within that second, its calculated exit is the further step, and gives no range. By our own criterion the inhibitor stays where a lone molecule takes the layer's form within 100 s at 100 Pa, and then can't return to the gas within a second. A form that loses an H to a metal, or an acidic one to a bare metallic nitride's N or a metal's adsorbed O (whose hop to the metal is assumed), stays instead unless it's over 0.2 eV uphill in free energy, with that H adsorbed or gone as H₂ at 0.1 Pa, and always where we lack the H's energy. The layer is then taken to be complete, unless heat removes one of its molecules, or takes one over the top of a scission on a metal (other than a β hydrogen's), within a second, which may only thin it, and the precursor then has no rate. Nor has it where a form that wouldn't last crosses such a top, or loses one of two fragments other than H, sooner than it returns to the gas. Otherwise, where no form stays the surface is taken to be clean, though a few molecules may still break there, and where only another form does, whose layer wasn't calculated, the precursor has no rate. A layer is full by our own cut-off on what a further molecule gains, and a missing molecule's site is as it was before the inhibitor came. Further bonds, cross-links and reactions of a molecule's leftover ligands are left out, and only a few sorts of loss were searched. A form that has given off a by-product is assumed not to return, though on a hydroxylated oxide it might, by taking a neighbouring OH's proton.", "the_inhibitor's_fate": {"Mo(110)": {"note": "These leave out its decomposition, which has no calculated rate.", "r²SCAN+rVV10": ["stays unless it decomposes", "stays unless it decomposes", "stays unless it decomposes"], "rev-vdW-DF2": ["stays unless it decomposes", "stays unless it decomposes", "stays unless it decomposes"], "optB88-vdW": ["stays unless it decomposes", "stays unless it decomposes", "stays unless it decomposes"]}, "hydroxylated Si₃N₄": {"r²SCAN+rVV10": ["reacts too slowly to stay", "reacts too slowly to stay", "reacts too slowly to stay"], "rev-vdW-DF2": ["reacts too slowly to stay", "reacts too slowly to stay", "reacts too slowly to stay"], "optB88-vdW": ["reacts too slowly to stay", "reacts too slowly to stay", "reacts too slowly to stay"], "HSE06-D3(BJ)": ["reacts too slowly to stay", "reacts too slowly to stay", "reacts too slowly to stay"], "ωB97M-V": ["reacts too slowly to stay", "reacts too slowly to stay", "reacts too slowly to stay"]}}, "log10_of_the_precursor's_uptake_on_Mo(110)_over_that_on_hydroxylated Si₃N₄": {"without the inhibitor": {"r²SCAN+rVV10": [0.6, 1.4, 1.9], "rev-vdW-DF2": [1.7, 2.3, 2.7], "optB88-vdW": [0.2, 0.9, 1.5], "spread": [1.5, 1.4, 1.2]}}, "at_400_C": {"the inhibitor": "By r²SCAN+rVV10, on Mo(110) the inhibitor stays unless it decomposes, and on hydroxylated Si₃N₄ it reacts too slowly to stay. On Mo(110) one more molecule would still lower the free energy, by about 0.5 eV, so a real layer may be denser, and may block better. On Mo(110) no rate is given for the layer's loss by heat. The film's own surface is like Mo(110), so in this model further doses of the inhibitor would fare on the film as they do there.", "without the inhibitor": "By r²SCAN+rVV10, on Mo(110) the precursor binds by 6.8 eV and stays, and is assumed to be taken up at every collision, which is an upper limit, as any barrier on its way in is left out. On hydroxylated Si₃N₄ the precursor is taken up by reacting (O–H* + MoCl₅ → O–MoCl₄* + HCl), at very roughly 10^3 s⁻¹. On hydroxylated Si₃N₄ the top is approximate, so the rate is rough. Its calculated uptake is at least tenfold faster on Mo(110) by r²SCAN+rVV10 and rev-vdW-DF2, but within tenfold on the two by optB88-vdW. It's over 1 s⁻¹ on both by all 3 methods."}}, "run_times": {"about": "Measured hours of all the calculations that this pair draws on, most of which other records share. A card is a GPU.", "programs": ["dft", "dft", "PET-MAD-S 1.6.0", "simple-dftd3 1.7"], "r²SCAN+rVV10": {"core_hours": 1052.07, "card_hours": 0.3}, "rev-vdW-DF2": {"core_hours": 105.11}, "optB88-vdW": {"core_hours": 102.42}, "HSE06-D3(BJ)": {"core_hours": 5.78, "card_hours": 0.07}, "ωB97M-V": {"core_hours": 0.21, "card_hours": 0.08}, "searches, and other runs": {"core_hours": 368.09, "card_hours": 0.26}}}